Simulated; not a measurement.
{"formula": "NaLi2BeF6", "space_group": "C2/c", "property": "band gap", "method": {"name": "HSE06, without phonons or spin–orbit coupling", "program": "dft", "known_error": "We have no test on such magnets, and in our tests on 44 magnetic insulators of 3d metals HSE06 missed the measured gap by 0.7 eV on average."}, "notes": ["The least direct gap is taken within one spin.", "HSE06's band edges were sought on its k-mesh, at points where the ground state's bands lie at or near their edges, and where its own levels pointed to a narrower gap. So a place that symmetry doesn't fix is usually taken from those bands, and is only rough.", "Coordinates of k are in the reciprocal axes of the conventional cell.", "The remaining notes are on the crystal's structure and ground state.", "r²SCAN can choose the wrong magnetic order, or give one to a crystal that really has none."], "caution": "The crystal's structure or ground state is in some doubt; see the notes after the results.", "values": {"band_gap_eV": 4.0, "gap_type": "indirect, but nearly direct", "valence_top_at": "near k = (0.21, 1, −0.22)", "conduction_bottom_at": "Γ", "least_direct_gap_eV": 4.02, "least_direct_gap_at": "near k = (0.18, 1, −0.2)", "sizes_of_the_largest_moments_within_atomic_spheres_μB": {"F": 0.48}}, "structure": {"cell": {"a": 9.144, "b": 10.626, "c": 5.657, "beta": 117.67}, "sites": [["Na", "4e", 0, 0.1098, 0.25], ["Li", "8f", 0.1446, 0.4026, 0.1192], ["Be", "4e", 0, 0.8347, 0.25], ["F", "8f", 0.0829, 0.242, 1.0092], ["F", "8f", 0.1061, 0.4478, 0.4097], ["F", "8f", 0.1265, 0.077, 0.7168]], "relaxed_in": "r²SCAN", "starting_structure": "a calculated one from the Alexandria database"}, "ground_state": {"method": "r²SCAN", "program": "dft", "energy_above_hull_meV_per_atom": 53, "band_gap_eV": 2.13, "magnetic_order": "ferromagnetic", "kind_of_order_is_decided_in_this_method": false}, "notes_on_the_results": {"notes": ["Both edges belong to the minority spin.", "The remaining notes are on the crystal's structure and ground state.", "The magnetic order is undecided, since the lowest states are too close to rank with confidence."]}, "run_times": {"this_property": ["HSE06 single point with band energies (20 atoms, 36 k-points, bands at 6 k-points, spin-polarised): 66 s on 16 vCPUs (Intel Xeon)."]}}